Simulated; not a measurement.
{"formula": "Ti3IrPtIn3", "space_group": "P-6", "property": "magnetic ground state among collinear orders", "method": {"name": "r²SCAN", "program": "dft", "known_error": "On metals with no moment on V to Ni or in an f shell in our tests, it told rightly whether a magnet has a net moment or is an antiferromagnet in 4 of 7, gave moments to 7 of 18 that have no magnetic order, and made weak magnets' moments several times too large. Its competing phases and elements may have used any of our builds. Put on one zero, their energies agreed within 0.13 meV per atom in nine of ten, but about one magnetic run in fifty ended in another state."}, "notes": ["The moments are spins alone, and a site's is that within a sphere whose radius is about 0.4 of its atom's shortest bond.", "The values with spin–orbit coupling rest on a further run, with no atom moved and the spins started along c. All the others leave it out.", "The polarisation is averaged over about 0.1 eV, and is negative since it favours the spin of the negative moments."], "caution": "Some of these results are doubtful; see the notes after them.", "structure": {"cell": {"a": 7.389, "c": 3.025}, "sites": [["Ti", "3j", 0.0744, 0.3245, 0], ["Ir", "1b", 0, 0, 0.5], ["Pt", "1d", "1/3", "2/3", 0.5], ["In", "3k", 0.4316, 0.3361, 0.5]], "relaxed_in": "r²SCAN", "starting_structure": "a calculated one from the Open Quantum Materials Database"}, "values": {"magnetic_order": "ferrimagnetic", "kind_of_order_is_decided_in_this_method": false, "net_moment_μB_per_formula_unit": 0.05, "magnetisation_T": 0.004, "site_moments_μB": {"Ti": [0.37, 0.0, -0.34]}, "spin_polarisation_at_fermi_level_percent": -3, "with_spin_orbit": {"sizes_of_spin_moments_μB": {"Ti": {"from": 0.01, "to": 0.34}}}, "without_it_on_the_same_k_points": {"sizes_of_spin_moments_μB": {"Ti": {"from": 0.01, "to": 0.36}}}, "list_of_orders": [{"order": "parallel spins", "energy_meV_per_magnetic_atom": 0}, {"order": "spins opposed in 2/3 of the Ti–Ti pairs at 3.76 Å and 2/3 at 5.28 Å", "energy_meV_per_magnetic_atom": 0.5}, {"order": "spins opposed in 2/3 of the Ti–Ti pairs at 3.76 Å and none at 5.28 Å", "energy_meV_per_magnetic_atom": 0.8}, {"order": "no moments", "energy_meV_per_magnetic_atom": 4.1}]}, "ground_state": {"method": "r²SCAN", "program": "dft", "energy_above_hull_meV_per_atom": 2}, "notes_on_the_results": {"notes": ["Another order lies about as low in the rougher runs, and the net moment is small, so the kind of order isn't decided.", "By their coarse meshes of k-points, the list's energies can be several meV off.", "Spins are parallel out to 3.02 Å, and opposed in all of the Ti–Ti pairs at 3.77 Å and in all at 3.96 Å. DFT often gives a metal weak moments that the real one lacks, so this one's may not be real.", "This is the lowest state found from seven collinear starts. The list's distances and energies, per magnetic atom, are from rougher runs with fewer k-points, on the structure relaxed from parallel spins. The order that ends lowest has all at 3.76 Å and all at 5.28 Å opposed. With the two compared states relaxed and with the full k-points, this state lies 4.5 meV per magnetic atom below parallel spins. The atoms that count as magnetic here are 2/3 of the Ti.", "In its magnetic order, a distortion strains the crystal by up to 0.3% and shifts atoms by up to 0.03 Å, which is averaged out in the structure that is given."]}}